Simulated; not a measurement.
{"formula": "RbV4Cl11", "space_group": "Pmma", "property": "orbital make-up of the electronic states", "method": {"name": "r²SCAN+U+rVV10 (U = 1 eV on V), with Löwdin's projections of the states", "program": "our DFT code", "known_error": "In our tests on eleven compounds of Cr to Ni, VASP's U, which acts on other orbitals than our DFT code's, gave the d states 1 to 9 points more of the valence edge, in one made the lowest empty state another band's, and moved the d states' centre up by up to 0.4 eV and the anion's p down by up to 0.6 in the five where those were compared, while another choice of orbitals often changes a share by 10 to 60% of itself."}, "notes": ["Our DFT code projects the states on free atoms' orbitals, made orthogonal by Löwdin's method, and our own script averages over energy, so counts and shares are approximate.", "A shell's centre is the mean energy of the middle 80% of its filled states, over all its element's atoms, and its marks are the means around their 10% and 90% points. Its count includes its share of the bonds, so a formally empty shell has one too.", "Energies are from the Fermi level, and states are counted down to −17 eV. A shell may have gaps between its marks, so its centre is a mean and needn't be a level. Weight in a distant band can pull a mark far out, and the centre too.", "The U lowers the filled states of the shell that it acts on and raises the empty ones, so these figures depend on its size.", "Densities of states are of both spins, and are converged to about 5%, except beside narrow peaks and in dips. Those at the Fermi level are averaged over about 0.1 eV, so beside a steep edge they take in its tail.", "The empty d shell of Rb isn't projected on, though those of Ca, Sr and Ba are. So the other atoms' figures take in part of that weight, and can read up to about a fifth higher than they would beside one of those three.", "The rest of the states lies in shells that aren't named, such as most elements' outer s, or in no orbital, as between the atoms. Most metals' empty p shells aren't projected on, so their neighbours' counts and shares take in part of that weight.", "These states are calculated without spin–orbit coupling, which would split Rb 4p.", "The remaining notes are on the crystal's structure and ground state.", "r²SCAN+U+rVV10 can choose the wrong magnetic order, or give one to a crystal that really has none."], "caution": "The crystal's structure or ground state is in some doubt; see the notes after the results.", "structure": {"cell": {"a": 17.302, "b": 7.13, "c": 6.077}, "sites": [["Rb", "2e", 0.25, 0, 0.4974], ["V", "4g", 0, 0.2416, 0], ["V", "4j", 0.1669, 0.5, 0.1644], ["Cl", "2f", 0.25, 0.5, 0.4819], ["Cl", "4i", 0.0755, 0, 0.8302], ["Cl", "4j", 0.08, 0.5, 0.8417], ["Cl", "4k", 0.25, 0.2625, 1.0055], ["Cl", "8l", 0.0853, 0.2586, 0.3147]], "relaxed_in": "r²SCAN+U+rVV10 (U = 1 eV on V)", "starting_structure": "a guess, made by putting other elements into another crystal's structure, and relaxing or resizing it with learned potentials"}, "values": {"filled_shells": {"Rb 4p": {"electrons_per_atom": 6.0, "centre_eV": -10.6, "lower_mark_eV": -10.6, "upper_mark_eV": -10.6}, "V 3d": {"electrons_per_atom": 3.5, "centre_eV": -2.07, "lower_mark_eV": -5.5, "upper_mark_eV": -0.5}, "Cl 3p": {"electrons_per_atom": 5.5, "centre_eV": -3.78, "lower_mark_eV": -5.3, "upper_mark_eV": -2.4}}, "states_at_the_fermi_level_per_eV_per_atom": 0.17, "mean_states_per_eV_per_atom_in_ranges_from_the_fermi_level": {"−1.5 to 0 eV": 0.42, "−0.3 to 0 eV": 0.21, "0 to 0.3 eV": 0.21, "0 to 1.5 eV": 0.084}, "shares_at_the_fermi_level_percent": {"V 3d": 83, "Cl 3p": 16, "the rest": 1}, "states_at_the_fermi_level_per_eV_per_atom_of_its_element": {"V 3d": 0.56, "Cl 3p": 0.039}}, "ground_state": {"method": "r²SCAN+U+rVV10", "program": "our DFT code", "energy_above_hull_meV_per_atom": 0, "magnetic_order": "ferromagnetic", "kind_of_order_is_decided_in_this_method": false}, "notes_on_the_results": {"notes": ["Within 1.5 eV of the Fermi level the density of states, per eV and atom and averaged over about 0.1 eV, is highest (1.07) at −0.70 eV. It stays above half of that from −1.13 to −0.58 eV. Within 1.5 eV of the Fermi level it is lowest (0.000) at +1.35 eV.", "The remaining notes are on the crystal's structure and ground state.", "The magnetic order is undecided, since the lowest states are too close to rank with confidence.", "The electrons with a U may settle in several states, and this is the lowest that a search found in this cell.", "The crystal comes out as a metal with its U, which suits insulators: a U favours moments, and an order of charges or orbitals that would open a gap can be missed."]}, "run_times": {"this_property": ["Our DFT code, r²SCAN+U+rVV10 single point with density of states (32 atoms, 90 k-points, 396-point k-mesh for the density of states, spin-polarised): 10 min on 16 vCPUs (Intel Xeon)."]}}